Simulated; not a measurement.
{"formula": "CdF2", "space_group": "Fm-3m", "property": "relaxed structure and ground state", "method": {"name": "r²SCAN+D4", "program": "dft", "in_general": "The crystal is relaxed with density functional theory in a plane-wave PAW code, using r²SCAN+D4, with spin. That is r²SCAN, a meta-GGA functional, with the D4 correction for dispersion forces. DFT starts from a learned potential's guess (PET-MAD or PET-OMat) where that lies near the starting structure, and from the starting structure too where the guess goes far. A few collinear magnetic orders are tried wherever a moment survives, and the relaxation keeps the starting symmetry unless such an order lowers it. All this is at 0 K, for perfectly ordered crystals, without zero-point energy, spin–orbit coupling or a Hubbard U. D4 adds an attraction between pairs of atoms, whose strength goes by their elements, their numbers of neighbours and their estimated charges, and a term for triples. For many elements the pairs' strength can change abruptly with the number of neighbours, which put steps of up to 40 meV per atom in the energies of their measured crystals as we scaled the cells. Such steps turned up with Be, Na, Mg, K, Ca, Cr, Mn, Fe, Co, Ni, Rb, Sr, Tc, Ru, Pd, In, Sn, Cs, Ba, Eu, Re, Os, Tl and Pb, though seldom with some of them. Smaller ones, of up to about 7 meV per atom, also turned up with some of the other elements, most often Mo and W."}, "values": {"volume_Å3_per_atom": 12.95, "density_g_per_cm3": 6.43, "formation_energy_eV_per_atom": -2.517, "band_gap_eV": 3.82, "least_direct_gap_eV": 4.32, "magnetic_order": "none"}, "structure": {"cell": {"a": 5.376}, "sites": [["Cd", "4a", 0, 0, 0], ["F", "8c", 0.25, 0.25, 0.25]], "relaxed_in": "r²SCAN+D4", "starting_structure": "a measured one from the Crystallography Open Database", "before_relaxation": {"space_group": "Fm-3m", "cell": {"a": 5.388}, "sites": [["Cd", "4a", 0, 0, 0], ["F", "8c", 0.25, 0.25, 0.25]]}}, "measured": ["Measured at an unlisted temperature: a = 5.388 Å (Wyckoff, Crystal Structures, volume 1, 1963; COD 9009006). The relaxed volume is 0.7% smaller."], "notes_on_the_results": {"notes": ["Relaxed CdF₂: space group Fm-3m, 3 atoms in the primitive cell, 12.95 Å³ per atom, 6.43 g/cm³", "Neighbours: Cd has 8 F at 2.33 Å [CdF₈ cube]. F has 4 Cd at 2.33 Å. The shortest Cd–Cd distance is 3.80 Å.", "Formation energy: −2.517 eV per atom, from hcp Cd (space group P6_3/mmc) and F₂ molecules.", "Magnetism: no moments survive from a start with parallel spins.", "Band gap (r²SCAN+D4): 3.82 eV, indirect, from W to Γ. The least direct gap is 4.32 eV, at Γ."]}, "run_times": {"this_calculation": ["r²SCAN+D4 single point, 2 runs (3 atoms): 2 s (6×6×6 k-mesh, spin-polarised) and 2 s (1,024 k-points) on 4 vCPUs (Intel Xeon).", "r²SCAN+D4 relaxation (3 atoms, 6×6×6 k-mesh, 3 steps): 2 s on 4 vCPUs (Intel Xeon).", "r²SCAN+D4 single point with band energies, 2 runs (3 atoms, 6×6×6 k-mesh): 1 s (bands at 15 k-points) and 2 s (bands at 68 k-points) on 4 vCPUs (Intel Xeon).", "Together these used 36 vCPU-seconds."]}}